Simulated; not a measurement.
{"formula": "Ho2Te4O11", "space_group": "C2/c", "property": "phonon spectrum", "method": {"name": "harmonic phonons by finite displacements in r²SCAN", "program": "Our DFT code for the forces and phonopy 4.13 for the interpolation, with our own scripts for the force constants and sums", "known_error": "In our tests of r²SCAN on insulators without moments, the highest optical frequency at Γ, without any longitudinal shift, was typically 1.3% from the measured one (91 crystals) and the entropy at 298 K 1.2% (62), with nine in ten within about 6 and 4%, but one soft polar mode was 30% too low."}, "notes": ["The force constants are from frozen waves at 6 distinct wavevectors, on a superlattice that is at least 10 Å across.", "The LO–TO splitting is from Born charges and ε∞ found by perturbation theory in our DFT code with r²SCAN.", "The optical frequencies at Γ are without the shift of the longitudinal modes.", "The sums over the modes are given whether or not the crystal survives to each temperature, and leave out anharmonicity and thermal expansion.", "The sums also lack the part of the 4f electrons that are held in the core.", "An instability between the calculated wavevectors could be missed, as could a weak one to a uniform strain.", "The Debye temperature is that of a Debye spectrum with the same mean frequency, and can lie far from the usual one, which rests on the sound waves.", "The dispersion's lines are in the reciprocal axes of the conventional cell, and run from Γ up to the wave that doubles the primitive cell. A point with * is interpolated, which is least sure for the lowest branches, and can make a real mode imaginary. At ζ = 0 the longitudinal modes have their shift for that direction. Only the lowest and the highest modes are listed, and … stands for the rest.", "Wavevectors q are in the reciprocal axes of the conventional cell.", "Our tests of these vibrations against measurement had no crystal with a partly filled 4f shell in the core.", "The values leave out spin–orbit coupling.", "The remaining notes are on the crystal's structure and ground state.", "Ho is calculated as trivalent, with its 4f electrons held in the core, so their moment and levels are left out. Its PAW file is pslibrary's, regenerated with an added f projector that was set by agreement with VASP.", "The gap in r²SCAN is usually too narrow, but the 4f levels that are left out, above all Pr's and Tb's, can really lie inside a wide gap, and make the real one narrower still.", "The ground state's values with spin–orbit coupling are our DFT code's without it, plus the changes that VASP finds in r²SCAN, since our DFT code can't add it with our PAW files that hold 4f electrons in the core."], "structure": {"cell": {"a": 12.348, "b": 5.107, "c": 16.091, "beta": 105.7}, "sites": [["Ho", "8f", 0.1185, 0.2485, 0.0363], ["Te", "8f", 0.1213, 0.2202, 0.698], ["Te", "8f", 0.1285, 0.219, 0.3747], ["O", "4e", 0, 0.6513, 0.25], ["O", "8f", 0.0236, 0.0806, 0.5949], ["O", "8f", 0.0702, 0.3914, 0.4557], ["O", "8f", 0.1467, 0.4433, 0.1664], ["O", "8f", 0.208, 0.0461, 0.947], ["O", "8f", 0.2464, 0.0629, 0.6257]], "relaxed_in": "r²SCAN", "starting_structure": "a measured one from the Crystallography Open Database"}, "values": {"has_imaginary_modes": false, "highest_frequency_cm-1": 817, "optical_frequencies_at_gamma_cm-1": [40, 40, 58, 61, 73, 82, 84, 92, 96, 101, 106, 106, 115, 118, 118, 119, 119, 126, 133, 134, 136, 142, 152, 155, 158, 159, 163, 163, 168, 169, 172, 172, 179, 185, 189, 190, 193, 203, 205, 210, 213, 227, 238, 241, 242, 246, 257, 263, 271, 284, 294, 295, 302, 303, 307, 314, 321, 327, 328, 359, 365, 365, 373, 375, 376, 378, 387, 391, 395, 421, 424, 424, 430, 445, 446, 472, 472, 555, 577, 607, 610, 616, 628, 663, 670, 682, 684, 687, 698, 704, 705, 743, 757, 758, 773, 774, 785, 790, 792], "highest_longitudinal_frequency_at_gamma_cm-1": 817, "frequencies_at_zone_boundary_cm-1": {"q = (0, 0, 1/2)": [25, 25, 26, 26, 38, 38, 72, 72, 85, 85, 99, 99, 103, 103, 114, 114, 118, 118, 119, 119, 128, 128, 135, 135, 146, 146, 159, 159, 160, 160, 168, 168, 171, 171, 182, 182, 187, 187, 190, 190, 205, 205, 213, 213, 231, 231, 243, 243, 251, 251, 267, 267, 294, 294, 300, 300, 311, 311, 319, 319, 339, 339, 365, 365, 372, 372, 377, 377, 386, 386, 393, 393, 422, 422, 432, 432, 445, 445, 472, 472, 577, 577, 612, 612, 625, 625, 670, 670, 683, 683, 698, 698, 705, 705, 758, 758, 772, 772, 787, 787, 791, 791], "q = (1, 0, 1/2)": [49, 49, 64, 64, 73, 73, 77, 77, 83, 83, 97, 97, 104, 104, 111, 111, 116, 116, 121, 121, 126, 126, 136, 136, 143, 143, 150, 150, 157, 157, 158, 158, 163, 163, 169, 169, 184, 184, 190, 190, 211, 211, 218, 218, 242, 242, 250, 250, 262, 262, 271, 271, 279, 279, 294, 294, 308, 308, 333, 333, 341, 341, 353, 353, 365, 365, 389, 389, 403, 403, 404, 404, 415, 415, 434, 434, 461, 461, 465, 465, 552, 552, 623, 623, 641, 641, 652, 652, 685, 685, 704, 704, 736, 736, 765, 765, 767, 767, 775, 775, 782, 782], "q = (1, 0, 0)": [49, 52, 60, 62, 72, 73, 75, 80, 86, 88, 96, 100, 100, 104, 105, 110, 116, 118, 124, 124, 124, 126, 133, 139, 141, 142, 146, 151, 155, 156, 163, 163, 164, 166, 170, 170, 171, 180, 192, 198, 209, 212, 213, 222, 241, 246, 247, 249, 262, 264, 269, 274, 276, 281, 290, 298, 303, 314, 331, 333, 338, 344, 350, 357, 363, 368, 384, 393, 402, 403, 404, 405, 415, 415, 432, 435, 460, 463, 463, 468, 549, 554, 623, 623, 641, 641, 651, 654, 684, 687, 693, 722, 728, 743, 754, 758, 772, 774, 775, 778, 779, 783], "q = (1/2, 1/2, 0)": [52, 58, 65, 67, 77, 77, 80, 88, 90, 92, 95, 102, 103, 106, 110, 111, 112, 114, 124, 124, 125, 127, 133, 134, 137, 140, 146, 148, 156, 159, 162, 166, 172, 173, 180, 181, 187, 190, 196, 198, 204, 214, 222, 223, 225, 236, 245, 248, 254, 257, 272, 274, 276, 280, 281, 282, 305, 307, 309, 316, 326, 330, 348, 366, 370, 374, 378, 381, 387, 388, 390, 395, 414, 416, 430, 431, 448, 451, 452, 461, 555, 558, 616, 634, 634, 642, 645, 661, 663, 666, 675, 692, 727, 749, 754, 759, 762, 771, 793, 795, 804, 808], "q = (1/2, 1/2, 1/2)": [54, 58, 63, 70, 71, 78, 81, 85, 92, 95, 96, 99, 102, 109, 110, 111, 114, 117, 117, 123, 127, 127, 131, 135, 140, 140, 145, 150, 155, 160, 160, 168, 172, 175, 177, 182, 185, 188, 196, 199, 204, 214, 223, 223, 226, 234, 245, 247, 253, 257, 272, 272, 276, 278, 281, 293, 295, 307, 311, 323, 324, 327, 348, 365, 369, 375, 377, 383, 386, 387, 391, 395, 413, 417, 430, 431, 448, 450, 453, 461, 555, 558, 616, 632, 635, 640, 649, 659, 663, 667, 675, 692, 727, 750, 753, 758, 764, 769, 793, 797, 803, 807]}, "dispersion_cm-1": {"(ζ, 0, 0)": {"ζ = 0": [0, 0, 0, 40, 40, 58, 61, 79, 82, 84, 92, 96, 101, 106, 111, 115, 118, "…", 773, 774, 785, 790, 792], "ζ = 1/2*": [32, 32, 44, 53, 55, 63, 72, 79, 83, 88, 94, 95, 102, 102, 110, 111, "…", 774, 775, 781, 788, 788], "ζ = 1": [49, 52, 60, 62, 72, 73, 75, 80, 86, 88, 96, 100, 100, 104, 105, "…", 774, 775, 778, 779, 783]}, "(0, ζ, 0)": {"ζ = 0": [0, 0, 0, 40, 40, 58, 61, 73, 82, 84, 92, 96, 101, 106, 106, 115, 118, "…", 774, 779, 790, 792, 817], "ζ = 1/2*": [50, 60, 60, 71, 73, 78, 85, 86, 88, 92, 96, 100, 106, 106, 110, "…", 771, 793, 795, 804, 808], "ζ = 1": [49, 52, 60, 62, 72, 73, 75, 80, 86, 88, 96, 100, 100, 104, 105, "…", 774, 775, 778, 779, 783]}, "(0, 0, ζ)": {"ζ = 0": [0, 0, 0, 40, 40, 58, 61, 82, 84, 85, 92, 96, 101, 106, 112, 115, 118, "…", 774, 785, 789, 790, 792], "ζ = 1/4*": [13, 13, 20, 35, 36, 52, 65, 80, 83, 85, 95, 98, 101, 106, 112, "…", 773, 786, 788, 791, 792], "ζ = 1/2": [25, 25, 26, 26, 38, 38, 72, 72, 85, 85, 99, 99, 103, 103, 114, 114, 117, 117, 119, 119, 128, 128, 135, 135, 146, 146, 159, 159, 160, 160, "…", 705, 705, 758, 758, 772, 772, 787, 787, 791, 791]}}, "density_of_states": {"bin_width_cm-1": 50, "percent_of_modes": [2, 10, 15, 12, 8, 8, 6, 8, 7, 2, 0, 2, 4, 6, 2, 7, 1]}, "mean_frequency_cm-1": 329, "mean_frequency_by_element_cm-1": {"Ho": 132, "Te": 186, "O": 417}, "debye_temperature_of_the_mean_frequency_K": 632, "widest_gap_cm-1": 71, "branch_groups": [{"branches": 80, "range_cm-1": [0, 478], "kinetic_energy_percent": {"O": 57, "Te": 28, "Ho": 15}}, {"branches": 22, "range_cm-1": [549, 817], "kinetic_energy_percent": {"O": 92}}], "zero_point_energy_meV_per_atom": 61.3, "vibrational_free_energy_meV_per_atom": {"50 K": 61, "100 K": 59, "200 K": 47, "298 K": 27, "600 K": -71, "1000 K": -257}, "vibrational_entropy_J_per_K_mol_atoms": {"50 K": 2.1, "100 K": 6.8, "200 K": 15.8, "298 K": 23.0, "600 K": 38.2, "1000 K": 50.4}, "isochoric_heat_capacity_J_per_K_mol_atoms": {"50 K": 4.2, "100 K": 9.7, "200 K": 16.3, "298 K": 19.6, "600 K": 23.2, "1000 K": 24.3}, "isochoric_specific_heat_at_298_K_J_per_g_K": 0.328, "mean_on_site_force_constant_N_per_m": {"Ho": 214, "Te": 465, "O": 206}, "rms_displacement_along_one_axis_at_298_K_Å": {"Ho": 0.077, "Te": 0.08, "O": 0.099}, "rms_displacement_along_one_axis_at_0_K_Å": {"Ho": 0.032, "Te": 0.034, "O": 0.06}, "rms_displacement_by_axis_at_298_K_Å": {"Ho": {"a": 0.069, "b": 0.074, "c": 0.081}, "Te": {"a": 0.08, "b": 0.08, "c": 0.079}, "O": {"a": 0.091, "b": 0.096, "c": 0.103}}}, "ground_state": {"method": "r²SCAN", "program": "our DFT code", "energy_above_hull_meV_per_atom": 0, "magnetic_order_without_4f_moments": "none"}, "notes_on_the_results": {"notes": ["The zone's boundary is listed only where a wave doubles the cell. The softest mode there has 51% of its kinetic energy on Te, 33% on Ho and 17% on O."]}, "run_times": {"this_property": ["Our DFT code, r²SCAN single point, 233 runs: from 17 s (34 atoms, 40 k-points) to 1.8 min (68 atoms, 20 k-points) on 16 vCPUs, summing to 3.4 h.", "Our DFT code, r²SCAN DFPT permittivity and Born charges with their ground state (34 atoms, 25 k-points, 192-point k-mesh for the field's response in a reduced basis): 22 min on 16 vCPUs (Intel Xeon).", "phonopy, phonon spectrum and thermal properties from given force constants (34 atoms): 14 s on 4 vCPUs (AMD EPYC).", "phonopy, phonon density of states from given force constants (34 atoms): 7 s on 4 vCPUs (AMD EPYC).", "phonopy, phonon dispersion from given force constants (34 atoms): 2 s on 4 vCPUs (AMD EPYC).", "Together these used 60 vCPU-hours."]}}